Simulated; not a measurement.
{"formula": "Nb2V4Mo3", "space_group": "C2/m", "property": "electric field gradients and quadrupole couplings", "method": {"name": "r²SCAN", "program": "dft", "known_error": "In our tests on 74 crystals, none a known magnet or with a U, 83 quadrupole couplings lay typically 10% from the measured ones, but small ones can be far off, and in four salts with nearly degenerate d orbitals Fe's Mössbauer splittings were mostly 1.6 to 3 times too large."}, "notes": ["The gradients are for atoms at rest. Vzz is the tensor's principal value of largest size. A coupling is the size of eQVzz/h, for the isotope's tabulated quadrupole moment Q (Stone, IAEA, INDC(NDS)-0833, 2021). A site's number counts its element's sites in the structure's order.", "The gradients are those of the magnetic state, whose order, uneven filling of the orbitals or slight distortion can give a site a gradient or an asymmetry that the structure's symmetry forbids. Where it makes a site's atoms differ, the largest is given. An NQR line leaves out the hyperfine field of that order, which would split it."], "caution": "The crystal's structure or ground state is in some doubt; see the notes after the results.", "structure": {"cell": {"a": 9.328, "b": 4.393, "c": 8.063, "beta": 124.51}, "sites": [["Nb", "4i", 0.4476, 0, 0.7793], ["V", "4i", 0.1136, 0, 0.4512], ["V", "4i", 0.2131, 0, 0.882], ["Mo", "2a", 0, 0, 0], ["Mo", "4i", 0.3326, 0, 0.334]], "relaxed_in": "r²SCAN", "starting_structure": "a calculated one from the Alexandria database"}, "values": {"sites": {"Nb": {"Vzz_1e21_V_per_m2": 0.87, "asymmetry": 0.48, "Vzz_axis": "at 44° to its shortest bond (to Mo)", "isotope": "93Nb", "quadrupole_coupling_size_MHz": 6.74, "highest_NQR_line_MHz": 1.1}, "V1": {"Vzz_1e21_V_per_m2": -0.25, "asymmetry": 0.24, "isotope": "51V", "quadrupole_coupling_size_MHz": 0.309, "highest_NQR_line_MHz": 0.066}, "V2": {"Vzz_1e21_V_per_m2": -0.07, "asymmetry": 0.24, "isotope": "51V", "quadrupole_coupling_size_MHz": 0.084, "highest_NQR_line_MHz": 0.018}, "Mo1": {"Vzz_1e21_V_per_m2": 2.66, "asymmetry": 0.45, "isotope": "95Mo", "quadrupole_coupling_size_MHz": 1.42, "highest_NQR_line_MHz": 0.41}, "Mo2": {"Vzz_1e21_V_per_m2": 1.47, "asymmetry": 0.24, "isotope": "95Mo", "quadrupole_coupling_size_MHz": 0.78, "highest_NQR_line_MHz": 0.231}}}, "ground_state": {"method": "r²SCAN", "program": "dft", "energy_above_hull_meV_per_atom": 64, "magnetic_order": "ferromagnetic", "kind_of_order_is_decided_in_this_method": false}, "notes_on_the_results": {"notes": ["By Löwdin's projections, Nb's d orbitals hold 4.45 electrons, and dxy + dx²−y² − (dxz + dyz)/2 − dz² is 0.00, with z along the axis of Vzz. These counts move charge from anions to cations, so they compare only between sites with like neighbours, and to about 0.03 electron. A positive imbalance makes Vzz more positive, but uneven p orbitals, which aren't counted, often outweigh it.", "At V1, V2, Mo1 and Mo2, a coarser mesh of k-points may change the gradient by up to a quarter, or by 0.04 × 10²¹ V/m² where it is small.", "The remaining notes are on the crystal's structure and ground state.", "The magnetic order is undecided, since the lowest states are too close to rank with confidence. DFT often gives a metal weak moments that the real one lacks, so this one's may not be real."]}, "run_times": {"this_property": ["r²SCAN single point with electric field gradients, 2 runs (9 atoms, spin-polarised): 91 s (1,536 k-points) and 2.7 min (3,000 k-points) on 16 vCPUs (AMD EPYC).", "r²SCAN single point (9 atoms, 648 k-points, spin-polarised): 57 s on 16 vCPUs (AMD EPYC).", "Together these used 83 vCPU-minutes."]}}